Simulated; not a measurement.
{"formula": "La8GeSb3Te4", "space_group": "R-3m", "property": "optical response and colour of a metal", "method": {"name": "r²SCAN+rVV10", "program": "dft", "known_error": "In our tests on 21 metals, its reflectance near 633 nm missed the measured one by 4 percentage points in the median, but by 19 to 28 in copper, TiN and AuAl₂, and in an earlier test by 38 in VN."}, "notes": ["The spectrum is that of independent particles, without local fields or spin–orbit coupling. The free electrons' damping isn't calculated, but taken as 0.1 eV. The transitions between bands are smeared by 0.1 eV, and their lifetimes, which would smooth peaks and dips, are left out.", "A reflectance is a flat surface's at normal incidence, and the colour is that of its mirror reflection in daylight. They and ε are means over polarisations. The film is free-standing and has that mean ε, and the sunlight is AM1.5G. The sphere is far smaller than the wavelength, and a value for a range is a mean over photon energy.", "r²SCAN+rVV10 misplaces the f levels of La, so the transitions from or to them are unreliable.", "The lowest plasmon is taken as the first energy at which ε₁ rises through zero with an ε₂ under 2, or under 5 if that zero is sharp. The strongest peak of energy loss can lie far higher."], "structure": {"cell": {"a": 9.145, "c": 22.468}, "sites": [["La", "6c", 0, 0, 0.2528], ["La", "18h", 0.1613, 0.8387, 0.0782], ["Ge", "3a", 0, 0, 0], ["Sb", "9e", 0.5, 0, 0], ["Te", "3b", 0, 0, 0.5], ["Te", "9d", 0.5, 0, 0.5]], "relaxed_in": "r²SCAN+rVV10", "starting_structure": "a calculated one from the Alexandria database"}, "values": {"unscreened_plasma_energy_of_free_electrons_eV": 3.49, "polarisation_of_plasmon_and_onset": "none, as they are those of the mean ε", "lowest_plasmon_eV": 1.05, "interband_onset_eV": null, "width_of_clear_window_above_plasmon_eV": 0.16, "reflectance_percent": {"450 nm": 32, "550 nm": 33, "633 nm": 29, "650 nm": 28}, "permittivity_at_633_nm": {"ε1": 8.2, "ε2": 5.5}, "interband_ε2": {"0.5 eV": 1.8, "0.75 eV": 0.88, "1 eV": 0.57, "1.25 eV": 1.4, "1.5 eV": 4.6, "2 eV": 5.6, "3 eV": 8.2, "5 eV": 9.3}, "colour_CIELAB": {"L*": 63, "a*": -3, "b*": -1, "C*": 3}, "sunlight_absorbed_by_an_opaque_piece_percent": 65, "daylight_through_a_10_nm_film_percent": 47, "width_of_hyperbolic_range_eV": 0.0, "absorption_of_a_small_sphere_in_water_um2_per_um3": {"400 to 700 nm": 11, "700 to 1350 nm": 9.6}, "mean_interband_ε2_from_800_to_2500_nm": 1.6}, "ground_state": {"method": "r²SCAN+rVV10", "program": "dft", "energy_above_hull_meV_per_atom": 5, "magnetic_order": "none"}, "notes_on_the_results": {"notes": ["With the transitions between bands, the lowest plasmon lies at 1.05 eV, where the mean ε₁ rises through zero and ε₂, with the free electrons' part, is 1.6. By axis, the lowest plasmons are: 1.05 eV across c and 1.06 eV along c.", "Up to 8 eV, the mean ε₂ of the transitions between bands has a local peak of 9.7 at 4.8 eV. It is already over 1 at 0.3 eV, the lowest energy that is looked at, so no onset is given. But it falls under 1 higher up. Counting only energies below 5 eV, it stays there longest from 0.69 eV, and that stretch ends at 1.21 eV. It stays under 1 from the plasmon up to 1.21 eV, which is a clear window of 0.16 eV.", "Between 0.5 and 5 eV, a small sphere of it in water absorbs with its most prominent peak at 0.94 eV, where its cross-section for each volume is 48 μm² per μm³ and ε is −3.4 + 2.0i. The sphere's plasmon needs ε₁ near −3.5 and a small ε₂.", "From 5.37 eV to 5.68 eV, ε₁ is negative for one polarisation and positive for another. But to count as hyperbolic it has to be larger in size than ε₂ in both, and no such range is 0.05 eV wide. Within that stretch it comes nearest at 5.48 eV, where ε is 1.1 + 8.2i across c and −0.41 + 8.1i along c."]}, "run_times": {"this_property": ["r²SCAN+rVV10 single point with independent-particle optics (16 atoms, 5×5×5 k-mesh, 347 bands, k·p interpolation between the k-points): 98 s on 16 vCPUs (AMD EPYC)."]}}